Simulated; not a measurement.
{"formula": "Y2Mo2C3", "space_group": "C2/m", "property": "surface energy and work function", "of": {"face": "(0 0 1)", "termination": "Mo, with C at 0.30 Å beneath it as cut"}, "method": {"name": "r²SCAN on a slab", "program": "dft", "known_error": "In our r²SCAN tests, work functions were 0.2 eV too low on average and up to 0.7 (37 faces of 16 crystals), and five elements' mean surface energies within 21% of measurement; compounds' are untested."}, "notes": ["The surface stress is rough: in our test on one face of a metal, it went from 0.8 to 1.9 N/m with the mesh and the thickness.", "The cut breaks 20.3 Y–Mo (3.54 Å), 10.2 Mo–C (2.15 Å), 10.2 Mo–Mo (2.86 Å) and 5.1 Y–Y (3.61 Å) bonds per nm², for the two new faces together.", "The slab is bare and stoichiometric. A learned potential (PET-OMat) chose its cut and starting positions, from which r²SCAN relaxed it. A reconstruction may have been missed, and no other thickness was tried."], "caution": "The crystal's structure or ground state is in some doubt; see the notes after the results.", "structure": {"cell": {"a": 11.755, "b": 3.345, "c": 5.727, "beta": 112.71}, "sites": [["Y", "4i", 0.3902, 0, 0.1764], ["Mo", "4i", 0.1577, 0, 0.3249], ["C", "2a", 0, 0, 0], ["C", "4i", 0.2487, 0, 0.7313]], "relaxed_in": "r²SCAN", "starting_structure": "a calculated one, made by putting other elements into a structure from the Materials Project or the Crystallography Open Database and relaxing it with the learned potential PET-OMat", "slab": {"atoms": 21, "thickness_A": 15.9, "surface_cell": {"a": 3.34, "b": 6.11, "gamma": 74.1}}}, "values": {"surface_energy_J_per_m2": 1.88, "work_function_eV": 4.25, "tensile_surface_stress_averaged_over_directions_N_per_m": 0.2, "outer_atoms_move_out_from_slab_middle_A": {"Mo": -0.16}}, "ground_state": {"method": "r²SCAN", "program": "dft", "energy_above_hull_meV_per_atom": 0, "magnetic_order": "none"}, "notes_on_the_results": {"notes": ["The remaining notes are on the crystal's structure and ground state.", "Learned potentials relaxed some other structures of this formula and put them higher, and DFT didn't calculate them, so one may still be lower."]}, "run_times": {"this_property": ["The learned potential PET-OMat, first guess at the structure, which DFT may not use (7 atoms): 10 s on 4 vCPUs (AMD EPYC).", "The learned potential PET-OMat, screening and relaxations of candidate slabs, 3 runs (at most 112 atoms): from 40 s (1 face) to 3.3 min (15 faces) on 16 vCPUs (AMD EPYC), summing to 4.8 min.", "r²SCAN relaxation in a fixed cell, 2 runs (cell with vacuum, 6 steps): 52 s (35 atoms, 36 k-points) and 53 s (42 atoms, 44 k-points) on 16 vCPUs.", "r²SCAN relaxation in a fixed cell (21 atoms, 77 k-points, cell with vacuum, 5 steps): 1.8 min on 4 vCPUs (Intel Xeon 6975P-C).", "r²SCAN relaxation in a fixed cell (21 atoms, 66 k-points, cell with vacuum, 7 steps): 4 s on one H100 GPU.", "r²SCAN single point, 5 runs: from 65 s (7 atoms, 2,187 k-points) to 5.5 min (21 atoms, 170 k-points, cell with vacuum) on 4 vCPUs, summing to 17 min.", "r²SCAN single point, 3 runs: from 26 s (7 atoms, 1,989 k-points) to 54 s (42 atoms, 85 k-points, cell with vacuum) on 16 vCPUs (Intel Xeon), summing to 2.0 min.", "Together these used 3.5 vCPU-hours and 4 s of an H100.", "These runs were for 4 cuts of its faces together."]}}